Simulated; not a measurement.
{"formula": "BaGa2O4", "space_group": "P6_3", "property": "orbital make-up of the electronic states", "method": {"name": "r²SCAN, with Löwdin's projections of the states", "program": "our DFT code", "known_error": "In our tests on 61 crystals, our DFT code and VASP agreed within 0.05 eV on a centre and 1 point on a share nine times in ten, but another choice of orbitals often changes a share by 10 to 60% of itself, and typically moves a centre by 0.1 eV, or by 0.3 for an early metal's d and 0.7 for a metal's p."}, "notes": ["Our DFT code projects the states on free atoms' orbitals, made orthogonal by Löwdin's method, and our own script averages over energy, so counts and shares are approximate.", "A shell's centre is the mean energy of the middle 80% of its filled states, over all its element's atoms, and its marks are the means around their 10% and 90% points. Its count includes its share of the bonds, so a formally empty shell has one too.", "What a shell has below the lowest energy that is counted, as in the 2s bands of N, O and F, is left out, so its count can be short.", "Energies are from the valence-band top, and states are counted down to −12 eV, or −17 for Ba 5p and Ga 4s. A shell may have gaps between its marks, so its centre is a mean and needn't be a level. Weight in a distant band can pull a mark far out, and the centre too.", "The shares of the highest filled and the lowest empty state are means over any states that are degenerate with them. Those within 0.3 eV can differ, since a flatter band nearby can outweigh that state.", "The empty d shell of Ba is projected on for the shares, and not for the counts.", "The d shell of Ba is wide enough to take in part of the neighbours' states, so its weight in the filled states can be too high.", "These states are calculated without spin–orbit coupling, which would split Ba 5p.", "The remaining notes are on the crystal's structure and ground state.", "The gap in r²SCAN is typically 20 to 30% too narrow, by our tests."], "caution": "Some of these results are doubtful; see the notes after them.", "values": {"filled_shells": {"Ba 5p": {"electrons_per_atom": 5.9, "centre_eV": -10.11, "lower_mark_eV": -10.3, "upper_mark_eV": -9.3}, "Ga 4s": {"electrons_per_atom": 0.5, "centre_eV": -5.02, "lower_mark_eV": -6.8, "upper_mark_eV": -3.2}, "Ga 4p": {"electrons_per_atom": 0.8, "centre_eV": -2.85, "lower_mark_eV": -7.8, "upper_mark_eV": -1.3}, "O 2p": {"electrons_per_atom": 5.1, "centre_eV": -1.53, "lower_mark_eV": -4.4, "upper_mark_eV": -0.3}}, "shares_within_0.3_eV_of_the_valence_band_top_percent": {"O 2p": 94, "Ba 5d": 2, "the rest": 4}, "shares_within_0.3_eV_of_the_conduction_band_bottom_percent": {"Ga 4s": 18, "O 2p": 11, "Ga 4p": 3, "Ba 5d": 1, "the rest": 67}, "shares_of_the_highest_filled_state_percent": {"O 2p": 94, "Ba 5d": 1, "the rest": 5}, "shares_of_the_lowest_empty_state_percent": {"Ga 4s": 18, "O 2p": 8, "Ga 4p": 2, "Ba 5d": 1, "the rest": 72}}, "structure": {"cell": {"a": 10.719, "c": 8.836}, "sites": [["Ba", "2a", 0, 0, 0], ["Ba", "6c", 0.018, 0.5078, 0.4805], ["Ga", "2b", "1/3", "2/3", 0.283], ["Ga", "2b", "1/3", "2/3", 0.7056], ["Ga", "6c", 0.1493, 0.8258, 0.7879], ["Ga", "6c", 0.152, 0.8228, 0.1726], ["O", "2b", "1/3", "2/3", 0.4947], ["O", "6c", 0.0014, 0.6851, 0.6728], ["O", "6c", 0.0072, 0.8327, 0.271], ["O", "6c", 0.0763, 0.7721, 0.9804], ["O", "6c", 0.1696, 0.6672, 0.2295], ["O", "6c", 0.1746, 0.4955, 0.7631]], "relaxed_in": "r²SCAN", "starting_structure": "a calculated one from the Materials Project"}, "ground_state": {"method": "r²SCAN", "program": "our DFT code", "energy_above_hull_meV_per_atom": 6, "magnetic_order": "none"}, "notes_on_the_results": {"notes": ["The highest energy at which Ba 5p holds most of the states is −9.75 eV, and the next band begins 3.55 eV above that.", "The rest of the states lies in shells that aren't named, such as most elements' outer s, or in no orbital, as between the atoms. At the conduction-band bottom it is so large that the named shells are a poor description. Most metals' empty p shells aren't projected on, so their neighbours' counts and shares take in part of that weight.", "The remaining notes are on the crystal's structure and ground state.", "The crystal lies 6 meV per atom above another structure of this formula, one built by analogy with a form of BaFe₂O₄, in space group Cmc2_1."]}, "run_times": {"this_property": ["Our DFT code, r²SCAN single point with density of states, 2 runs (56 atoms, 3×3×3 k-mesh, 252-point k-mesh for the density of states): 3.9 to 4.4 min each on 16 vCPUs (AMD EPYC).", "Of these, the runs added for the analysis of the shells (methods run: r²SCAN) used 71 vCPU-minutes.", "Of these, the runs added for the analysis of the band edges (methods run: r²SCAN) used 62 vCPU-minutes.", "A calculation may also rest on runs that weren't added for it."]}}